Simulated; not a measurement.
{"fragment": "Cu", "formula": "Cu", "covered_by": "I*, 10 in the cell, or 6.8 a nm²", "face": "θ-CuAl₂(001)", "about": "Part of a network of reactions for the thermal atomic layer deposition of CuAl2 on itself. The slab was cut from the crystal at rev-vdW-DF2's lattice (a = 6.044, c = 4.870 Å), and is 7.1 Å thick, with its lowest 55% of atoms held and Al outermost. In rev-vdW-DF2 it had the lowest surface energy of 29 endings of 9 low-index faces that aren't polar, each in its smallest cell, at chemical potentials midway between those of the film's equilibria with its two neighbouring solids. In rev-vdW-DF2's tests of this slab with Cl, CO and an adatom, a finer k-mesh than the energies' moved an energy of adsorption by up to 0.07 eV (5.8%), a wider cell (where the site was the same) by 0.02 eV (1.8%), and more held layers by 0.10 eV (8.0%), where the percentages are of those energies' mean size. The film is taken to be this form of the crystal, though it may grow in another, or be amorphous.", "method": "Plane-wave PAW DFT in our DFT code. rev-vdW-DF2 made the structures and vibrations, from starts that learned potentials proposed, and r²SCAN+rVV10, optB88-vdW and RPBE are single points on those structures. optB88-vdW is close kin to rev-vdW-DF2, so their agreement shows little. RPBE has no dispersion, so it binds large fragments too weakly, to the slab and to each other. A star marks what is adsorbed. Energies are electronic, with no zero-point energy unless they say so. PET-MAD ran with D3 dispersion. The slab is Al64Cu24, with its lowest 48 atoms held, in a cell of 1.46 nm² by 25 Å, with a dipole correction. Its k-mesh is 3×3 for structures and 3×3 for energies, which are extrapolated from a Gaussian smearing of 0.2 eV. Each energy had a search for lower electronic states. rev-vdW-DF2's also tested for a magnet, and the other methods have spin only where it found one. In a bond or a structure the slab's atoms are marked (s) and the layer's (l), and z is from the slab's highest atom under the layer alone. Atoms count as bonded within 1.22 times the sum of their covalent radii plus 0.1 Å, and hollows of different stacking aren't told apart. Wavenumbers are with the slab held still, so by the reduced mass the stretch of a bond to one of its atoms is too low, by up to about half where that atom is much the lighter. The layer is held still too, so the stretch of a heavy atom's bond to one of its light atoms can be several times too low. The layer's copies are spectators, and whatever the equation names is added to them. Every structure has that same count, which stay whole on the slab but are arranged anew, and its energy is taken against the layer alone, as its own search arranged it, which needn't be the lowest way. What is added can squeeze the spectators into the rest of a small cell, which can cost more than on a wide face at this coverage. Only a metal atom that is added, bare or in a complex, may bond to spectators, and not if one of its ligands is their like. Any other bond to one counts as another species, and so as another step. Whether such a layer would form, or last at a process's temperature, isn't tested here.", "the_layer_alone_in_rev-vdW-DF2": {"copies_by_their_bonds": {"I to 1 Al": 5, "I to 2 Al": 3, "I to 3 Al": 2}}, "known_errors": ["Against 9 binding energies of H, O and small molecules on Ru, Rh and Ir, derived from measurements, the mean absolute error was 0.33 eV (29% of the mean size) in rev-vdW-DF2, 0.49 (43%) in r²SCAN+rVV10, 0.33 (29%) in optB88-vdW and 0.29 (25%) in RPBE. In rev-vdW-DF2, all of them were too strong. RPBE's error is mostly that of NH₃ and two alkanes, which it binds too weakly or not at all. In rev-vdW-DF2, 7 differences between them of over 0.2 eV (0.61 on average) were 25% off, and 100% had the right sign. So rev-vdW-DF2 missed our pass mark (0.2 eV and 25%, with differences under 50% off and 85% right in sign). Trends between faces are barely tested. No measured case had a halogen, a precursor or a large ligand, or was on Mo or a compound.", "That check is of clean faces. Among spectators only two values were checked, water's binding among O on Ru and CO's barrier to burning among O on Rh (with 0.44 of a layer, against the measured 0.5), and the mean absolute error was 0.18 eV (20% of the mean size) in rev-vdW-DF2, 0.33 (37%) in r²SCAN+rVV10, 0.18 (21%) in optB88-vdW and 0.27 (30%) in RPBE. These are too few for a pass.", "A lower arrangement may exist. A fragment that is no step's reactant has seldom had such a start.", "Of 161 random states and tops on covered faces, a search twice as long from another seed found one lower by over 0.1 eV for 29 (18%), by 1.12 eV at most, and only a higher one for 25. It found one for 1 of the 2 that had none.", "In 14 random cases with no spin in the narrower cells, VASP's r²SCAN+rVV10 gave the saddles' heights over their two ends within 0.008 eV of this program's on average (1.0% of their mean size), and 0.04 eV at worst."], "search": "The learned potential PET-MAD relaxed 120 starts, and then 64 changes to the lowest. Some were set aside, as a spectator rose out of contact with the slab (16 starts); one of the slab's atoms left its site (3 starts). Another learned potential relaxed the lowest again. DFT relaxed 5 of the proposed structures.", "reaction": "Cu(solid) → Cu*", "its_energy_eV": {"covered": {"rev-vdW-DF2": -0.18, "r²SCAN+rVV10": -0.19, "optB88-vdW": -0.22, "RPBE": -0.27, "range": "0.09 eV, 42% of their mean size (0.04 eV without RPBE)", "signs": "agree"}, "clean": {"rev-vdW-DF2": 0.4, "r²SCAN+rVV10": 0.4, "optB88-vdW": 0.36, "RPBE": 0.32}}, "rise_from_the_clean_face_eV": {"rev-vdW-DF2": -0.57, "r²SCAN+rVV10": -0.59, "optB88-vdW": -0.58, "RPBE": -0.59, "range": "0.02 eV, 3% of their mean size (0.02 eV without RPBE)", "signs": "agree"}, "in_rev-vdW-DF2": {"bonded": "Cu to 6 Al and 2 Cu", "bonded_on_the_clean_face": "Cu to 4 Al and 2 Cu", "bonds_to_the_slab_Å": {"Cu1–Al(s)": [2.35, 2.44, 2.48, 2.52, 2.53, 2.62], "Cu1–Cu(s)": [2.69, 2.75]}, "bader_charge_e": -1.47, "work_function_eV": {"the_layer_alone": 4.96, "with_it": 4.89}, "wavenumbers_cm-1": "141 147 193", "to_the_nearest_spectators_Å": ["Cu1–I(l) 3.74", "Cu1–I(l) 4.30", "Cu1–I(l) 4.34"], "structure_Å": "Cu1 0.00 0.00 -0.76; Al(s) 0.73 -0.61 -2.91; Al(s) -1.22 1.32 -2.67; Cu(s) 2.66 0.41 -1.31; Cu(s) -0.31 -2.61 -1.32; Al(s) -1.74 1.60 0.13; Al(s) -1.94 -1.34 0.15; Al(s) 1.24 1.83 0.29; Al(s) 1.63 -1.59 0.23; I(l) -1.92 0.08 2.46; I(l) 0.51 -2.85 2.42; I(l) 1.42 1.94 2.86"}, "doubts": ["Some of these results are doubtful; see the notes after them."], "notes_on_the_results": {"doubts": ["Cu*, with the layer, moves an atom of the slab by about 1.24 Å, so it doesn't simply lie on the face as that was cut.", "Cu* has an atom of Cu sunk below the slab's outer ones, and lies 0.05 eV in rev-vdW-DF2 under its lowest pose without that. Sites under a face weren't sought, so another face's or fragment's may have been missed.", "In rev-vdW-DF2 1 of 5 starts of Cu* didn't stay as they were. The lowest of those moved an atom of the surface by 1.8 Å, 0.16 eV below the given state, which may be short-lived.", "Cu* on the clean face moves distant atoms of the slab by up to 0.63 Å, so its energy may include a change of the face itself."]}, "run_times": ["a search for a fragment's layers with the learned potential PET-MAD (104 atoms): 2,103 s on 16 vCPUs (AMD EPYC).", "anneals by molecular dynamics, and relaxations with a learned potential, and not DFT (98 atoms): 121 s on one shared H100.", "relaxations with a learned potential, and not DFT, 2 runs (98 to 99 atoms): 1 to 2 s each on one shared H100.", "rev-vdW-DF2 relaxation of a slab in our DFT code, 10 runs (98 to 99 atoms): 152 to 681 s each on 16 vCPUs (AMD EPYC, Intel Xeon).", "rev-vdW-DF2 single point on a slab in our DFT code, with a search for lower electronic states, 5 runs (98 to 99 atoms): 34 to 867 s each on 16 vCPUs (AMD EPYC, Intel Xeon).", "a search for a fragment's poses with the learned potential PET-MAD (89 atoms): 110 s on 16 vCPUs (AMD EPYC).", "a search for a fragment's poses among spectators with the learned potential PET-MAD (99 atoms): 587 s on 16 vCPUs (AMD EPYC).", "r²SCAN+rVV10 single point on a slab in our DFT code, with a search for lower electronic states, 2 runs (98 to 99 atoms): 141 to 178 s each on 16 vCPUs (AMD EPYC).", "optB88-vdW single point on a slab in our DFT code, with a search for lower electronic states, 2 runs (98 to 99 atoms): 173 to 175 s each on 16 vCPUs (Intel Xeon).", "RPBE single point on a slab in our DFT code, with a search for lower electronic states, 2 runs (98 to 99 atoms): 36 to 66 s each on 16 vCPUs (AMD EPYC).", "rev-vdW-DF2 force constants of an adsorbate by finite differences in our DFT code (99 atoms): 129 s on 16 vCPUs (AMD EPYC)."]}